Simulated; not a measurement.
{"formula": "Li2NbO3", "space_group": "P-1", "property": "electric field gradients and quadrupole couplings", "method": {"name": "r²SCAN", "program": "dft", "known_error": "In our tests on 74 crystals, 83 quadrupole couplings of various elements lay typically 10% from the measured ones, and within 25% four times in five, though small ones can be far off."}, "notes": ["The gradients are for atoms at rest. Vzz is the tensor's principal value of largest size. A coupling is the size of eQVzz/h, for the isotope's tabulated quadrupole moment Q (Stone, IAEA, INDC(NDS)-0833, 2021). A site's number counts its element's sites in the structure's order."], "caution": "Some of these results are doubtful; see the notes after them.", "values": {"sites": {"Li1": {"Vzz_1e21_V_per_m2": -0.12, "asymmetry": 0.33, "isotope": "7Li", "quadrupole_coupling_size_MHz": 0.118, "highest_NQR_line_MHz": 0.06}, "Li2": {"Vzz_1e21_V_per_m2": 0.08, "asymmetry": 0.68, "isotope": "7Li", "quadrupole_coupling_size_MHz": 0.082, "highest_NQR_line_MHz": 0.044}, "Nb": {"Vzz_1e21_V_per_m2": -2.75, "asymmetry": 0.65, "Vzz_axis": "towards a neighbouring O", "isotope": "93Nb", "quadrupole_coupling_size_MHz": 21.3, "highest_NQR_line_MHz": 3.43}, "O1": {"Vzz_1e21_V_per_m2": 1.39, "asymmetry": 0.76, "isotope": "17O", "quadrupole_coupling_size_MHz": 0.859, "highest_NQR_line_MHz": 0.237}, "O2": {"Vzz_1e21_V_per_m2": 3.92, "asymmetry": 0.91, "isotope": "17O", "quadrupole_coupling_size_MHz": 2.43, "highest_NQR_line_MHz": 0.652}, "O3": {"Vzz_1e21_V_per_m2": 1.83, "asymmetry": 0.54, "isotope": "17O", "quadrupole_coupling_size_MHz": 1.13, "highest_NQR_line_MHz": 0.323}, "O4": {"Vzz_1e21_V_per_m2": -1.76, "asymmetry": 0.08, "isotope": "17O", "quadrupole_coupling_size_MHz": 1.09, "highest_NQR_line_MHz": 0.326}}}, "structure": {"cell": {"a": 5.02, "b": 5.18, "c": 5.256, "alpha": 103.09, "beta": 115.57, "gamma": 102.06}, "sites": [["Li", "2i", 0.1218, 0.2276, 0.4559], ["Li", "2i", 0.2383, 0.7186, 0.2706], ["Nb", "2i", 0.4336, 0.2274, 0.091], ["O", "1a", 0, 0, 0], ["O", "1h", 0.5, 0.5, 0.5], ["O", "2i", 0.2087, 0.4953, 0.8638], ["O", "2i", 0.3222, 0.9811, 0.66]], "relaxed_in": "r²SCAN", "starting_structure": "a calculated one from the Materials Project"}, "ground_state": {"method": "r²SCAN", "program": "dft", "energy_above_hull_meV_per_atom": 76, "magnetic_order": "none"}, "notes_on_the_results": {"notes": ["By Löwdin's projections, Nb's d orbitals hold 3.40 electrons, and dxy + dx²−y² − (dxz + dyz)/2 − dz² is −0.29, with z along the axis of Vzz. These counts move charge from anions to cations, so they compare only between sites with like neighbours, and to about 0.03 electron. A positive imbalance makes Vzz more positive, but uneven p orbitals, which aren't counted, often outweigh it.", "At Li1, Li2, O1, O2, O3 and O4, a coarser mesh of k-points may change the gradient by up to a quarter, or by 0.04 × 10²¹ V/m² where it is small.", "Where the asymmetry is near 1, Vzz's sign and axis say little.", "The remaining notes are on the crystal's structure and ground state.", "The crystal's relaxation began in space group C2/c with 12 atoms in the primitive cell, and didn't keep that symmetry.", "The ground state's bands, in r²SCAN, touch or overlap only slightly, and that functional can close a real gap."]}, "run_times": {"this_property": ["r²SCAN single point with electric field gradients, 2 runs (12 atoms): 93 s (900 k-points) and 3.6 min (1,716 k-points) on 4 vCPUs (Intel Xeon).", "r²SCAN single point (12 atoms, 900 k-points): 3.5 min on 4 vCPUs (Intel Xeon).", "Together these used 34 vCPU-minutes."]}}